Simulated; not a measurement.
{"material": "PtGa₂ on diamond(110)", "family": "contacts to diamond", "design": {"semiconductor": "diamond", "face": "(110)", "contact": "PtGa2", "termination": null}, "name": "PtGa₂ on diamond(110)", "semiconductor": "diamond", "semiconductor_face": "(110)", "contact": "PtGa2", "contact_structure": "fluorite type", "contact_space_group": "Fm-3m", "spin": "none, so any magnetic order is left out", "terminating_element": null, "segregated_element": null, "method": "Periodic cells of alternating semiconductor and contact, each with two interfaces and its own orientation of the contact, which takes the strain. The learned potential PET-MAD chose each cell's endings and arrangement. Our DFT code then relaxed all but the semiconductor's middle in r²SCAN (PAW, 480 eV). A barrier joins r²SCAN's Fermi level to the bulk's HSE06 band edges through the electrostatic potential in that middle, with spin–orbit coupling in the valence edge. It and the interface energy are means of the cell's two interfaces. The interface energy is against the bulk semiconductor and the strained contact, whose strain energy is the learned potential's, at the chemical potentials given, which are in the middle of any range that is left free, and against the pure element for any added atoms. That with no reservoir has each cell at the potentials that favour it least, of those that the two crystals allow. A relaxation has settled once its forces are under 0.12 eV/Å and the next step promises under 0.03 eV, or once they are under 0.35 eV/Å and two steps have gained under 0.03 eV.", "check_against_measurements": {"summary": "This method failed its comparison with measurements on such contacts. Against published hole barriers of 38 contacts on bare or terminated diamond, it was 0.62 eV off (root mean square), and 0.31 eV too high on average. The difference between two contacts or terminations was 0.66 eV off, which ties with the 0.67 eV of predicting none. Compounds and interface energies are unchecked. That comparison came before terminated faces were made to keep their order, and a rerun of most of those cases was no better. The calculated gap is 5.30 eV, against a measured 5.47 (as quoted by Baumann and Nemanich, Journal of Applied Physics 83, 2072, 1998). So these values are this method's, and aren't known to be a real contact's.", "properties": {}}, "notes": ["every interface is clean and at 0 K; the search lets the outer 3 to 4 Å of each crystal mix, which for a reactive metal can take up most or all of the contact, as that may be only 11 Å thick", "the search is short and can miss the lowest arrangement, and the barriers have no image lowering or band bending", "the k-mesh is shifted to leave out the zone's centre, so states at a band's very edge aren't sampled; a negative barrier means that the Fermi level lies in the band, and its size is rough", "VASP supplied the band edges' small steps from the k-mesh to the true extrema, and the spin–orbit shift"], "electron_barrier_eV": 4.22, "hole_barrier_eV": 1.08, "hse06_band_gap_eV": 5.3, "interface_energy_J_per_m2": 4.09, "interface_energy_with_no_reservoir_J_per_m2": 4.41, "values_are": "means over the cells", "cells_without_a_result": 0, "barrier_standard_error_eV": 0.08, "barrier_standard_error_is": "from the 0.14 eV by which such a contact's cells usually scatter", "chemical_potentials_against_the_elements_eV": {"C": 0.0, "Pt": -0.95, "Ga": -0.47}, "cells": [{"contact_face": "(110)", "contact_strains_percent": [3.9, 3.9], "area_angstrom2": 26.9, "formula": "C72Ga14Pt7", "electron_barrier_eV": 4.19, "hole_barrier_eV": 1.11, "interface_energy_J_per_m2": 4.03, "k_mesh": [6, 4, 1], "largest_force_eV_per_angstrom": 0.229, "relaxation_settled": true, "thickest_mixed_layer_angstrom": 0.0, "contact_atoms": 21, "contact_atoms_over_3.6_angstrom_from_the_semiconductors": 15, "structure_from_the_learned_potential": {"lattice_angstrom": [[2.518, 3.561, 0.0], [-5.035, 3.561, 0.0], [1.241, 1.777, 28.986]], "species": ["Pt", "Ga", "Ga", "Ga", "Pt", "Ga", "C", "C", "C", "C", "C", "C", "C", "C", "C", "C", "C", "C", "C", "C", "C", "C", "C", "C", "C", "C", "C", "C", "C", "C", "C", "C", "C", "C", "C", "C", "C", "C", "C", "C", "C", "C", "C", "C", "C", "C", "C", "C", "C", "C", "C", "C", "C", "C", "C", "C", "C", "C", "C", "C", "C", "C", "C", "C", "C", "C", "C", "C", "C", "C", "C", "C", "C", "C", "C", "C", "C", "C", "Ga", "Pt", "Ga", "Ga", "Ga", "Pt", "Ga", "Ga", "Pt", "Ga", "Ga", "Pt", "Ga", "Ga", "Pt"], "cartesian_positions_angstrom": [[-0.001, 3.872, -10.621], [-2.48, 2.883, -10.592], [0.073, 1.285, -10.474], [-1.556, 4.744, -8.82], [-3.784, 3.775, -8.486], [1.062, 3.891, -8.36], [-1.263, 1.858, -6.994], [0.026, 2.648, -6.95], [1.261, 1.778, -6.925], [-1.253, 5.356, -6.873], [-2.552, 2.649, -6.879], [-2.493, 6.193, -6.879], [-0.002, 3.563, -5.691], [-1.27, 0.904, -5.685], [-1.269, 4.424, -5.666], [-0.016, 0.014, -5.67], [-2.539, 3.577, -5.661], [-3.793, 4.444, -5.652], [-0.009, 2.676, -4.411], [-1.269, 1.784, -4.414], [-1.276, 5.341, -4.406], [-2.531, 2.666, -4.402], [-2.542, 6.232, -4.401], [1.241, 1.782, -4.403], [-2.518, 3.561, -3.147], [-1.259, 4.451, -3.147], [-2.518, 7.121, -3.147], [-3.777, 4.451, -3.147], [0.0, 3.561, -3.147], [-1.259, 0.89, -3.147], [-1.259, 5.341, -1.888], [-2.518, 2.67, -1.888], [-3.777, 5.341, -1.888], [-2.518, 6.231, -1.888], [-1.259, 1.78, -1.888], [0.0, 2.67, -1.888], [-2.518, 3.561, -0.629], [-1.259, 4.451, -0.629], [-2.518, 7.121, -0.629], [-3.777, 4.451, -0.629], [0.0, 3.561, -0.629], [1.259, 4.451, -0.629], [-1.259, 5.341, 0.629], [-2.518, 2.67, 0.629], [-3.777, 5.341, 0.629], [-2.518, 6.231, 0.629], [-1.259, 1.78, 0.629], [0.0, 2.67, 0.629], [-2.518, 3.561, 1.888], [-1.259, 4.451, 1.888], [-2.518, 7.121, 1.888], [-3.777, 4.451, 1.888], [0.0, 3.561, 1.888], [1.259, 4.451, 1.888], [-1.259, 5.341, 3.147], [-2.518, 2.67, 3.147], [-3.777, 5.341, 3.147], [-2.518, 6.231, 3.147], [-1.259, 1.78, 3.147], [0.0, 2.67, 3.147], [0.003, 0.002, 4.404], [-3.78, 4.456, 4.404], [-2.518, 3.555, 4.402], [-1.258, 4.446, 4.408], [0.006, 3.566, 4.413], [1.269, 4.456, 4.411], [-2.509, 6.23, 5.655], [1.26, 1.804, 5.675], [-2.52, 2.644, 5.669], [-1.266, 5.35, 5.67], [-1.248, 1.788, 5.688], [0.001, 2.688, 5.683], [-3.758, 4.415, 6.883], [-2.522, 3.574, 6.876], [-1.302, 4.424, 6.886], [-0.001, -0.002, 6.928], [1.282, 4.43, 6.945], [-0.01, 3.639, 6.987], [-0.212, 2.114, 8.356], [-2.527, 5.559, 8.491], [-2.824, 2.976, 8.83], [1.325, 3.069, 10.475], [-1.224, 4.672, 10.599], [-1.262, 2.1, 10.625], [0.121, 1.157, 12.517], [-2.635, 3.062, 12.556], [-2.52, 5.669, 12.596], [-1.131, 4.686, 14.495], [1.138, 3.098, 14.496], [-1.255, 2.109, 14.495], [0.115, 1.153, 16.473], [-2.641, 3.058, 16.434], [-2.523, 5.664, 16.396]]}, "structure_relaxed_in_r2scan": {"lattice_angstrom": [[2.518, 3.561, 0.0], [-5.035, 3.561, 0.0], [1.319, 1.843, 29.239]], "species": ["Pt", "Ga", "Ga", "Ga", "Pt", "Ga", "C", "C", "C", "C", "C", "C", "C", "C", "C", "C", "C", "C", "C", "C", "C", "C", "C", "C", "C", "C", "C", "C", "C", "C", "C", "C", "C", "C", "C", "C", "C", "C", "C", "C", "C", "C", "C", "C", "C", "C", "C", "C", "C", "C", "C", "C", "C", "C", "C", "C", "C", "C", "C", "C", "C", "C", "C", "C", "C", "C", "C", "C", "C", "C", "C", "C", "C", "C", "C", "C", "C", "C", "Ga", "Pt", "Ga", "Ga", "Ga", "Pt", "Ga", "Ga", "Pt", "Ga", "Ga", "Pt", "Ga", "Ga", "Pt"], "cartesian_positions_angstrom": [[0.006, 3.861, -10.652], [-2.579, 2.909, -10.6], [0.014, 1.212, -10.533], [-1.542, 4.702, -8.818], [-3.801, 3.752, -8.503], [1.059, 3.911, -8.348], [-1.27, 1.854, -6.976], [0.03, 2.637, -6.937], [1.268, 1.779, -6.908], [-1.256, 5.346, -6.878], [-2.551, 2.632, -6.861], [-2.494, 6.198, -6.87], [0.009, 3.562, -5.687], [-1.262, 0.902, -5.676], [-1.259, 4.416, -5.663], [-0.002, 0.018, -5.664], [-2.522, 3.566, -5.669], [-3.768, 4.442, -5.65], [0.009, 2.67, -4.407], [-1.258, 1.786, -4.415], [-1.258, 5.332, -4.407], [-2.521, 2.662, -4.399], [-2.521, 6.228, -4.399], [1.26, 1.781, -4.399], [-2.518, 3.561, -3.147], [-1.259, 4.451, -3.147], [-2.518, 7.121, -3.147], [-3.777, 4.451, -3.147], [0.0, 3.561, -3.147], [-1.259, 0.89, -3.147], [-1.259, 5.341, -1.888], [-2.518, 2.67, -1.888], [-3.777, 5.341, -1.888], [-2.518, 6.231, -1.888], [-1.259, 1.78, -1.888], [0.0, 2.67, -1.888], [-2.518, 3.561, -0.629], [-1.259, 4.451, -0.629], [-2.518, 7.121, -0.629], [-3.777, 4.451, -0.629], [0.0, 3.561, -0.629], [1.259, 4.451, -0.629], [-1.259, 5.341, 0.629], [-2.518, 2.67, 0.629], [-3.777, 5.341, 0.629], [-2.518, 6.231, 0.629], [-1.259, 1.78, 0.629], [0.0, 2.67, 0.629], [-2.518, 3.561, 1.888], [-1.259, 4.451, 1.888], [-2.518, 7.121, 1.888], [-3.777, 4.451, 1.888], [0.0, 3.561, 1.888], [1.259, 4.451, 1.888], [-1.259, 5.341, 3.147], [-2.518, 2.67, 3.147], [-3.777, 5.341, 3.147], [-2.518, 6.231, 3.147], [-1.259, 1.78, 3.147], [0.0, 2.67, 3.147], [-0.002, 0.001, 4.401], [-3.782, 4.45, 4.403], [-2.516, 3.557, 4.406], [-1.262, 4.446, 4.402], [-0.001, 3.569, 4.412], [1.266, 4.452, 4.407], [-2.509, 6.228, 5.656], [1.259, 1.802, 5.666], [-2.516, 2.637, 5.662], [-1.265, 5.353, 5.666], [-1.246, 1.782, 5.687], [-0.002, 2.689, 5.679], [-3.75, 4.42, 6.868], [-2.509, 3.573, 6.874], [-1.288, 4.42, 6.854], [0.01, 0.004, 6.911], [1.289, 4.42, 6.939], [-0.01, 3.642, 6.98], [-0.194, 2.131, 8.346], [-2.538, 5.532, 8.5], [-2.798, 2.925, 8.814], [1.287, 3.006, 10.529], [-1.306, 4.696, 10.593], [-1.242, 2.086, 10.649], [0.041, 1.103, 12.607], [-2.626, 2.956, 12.618], [-2.553, 5.594, 12.65], [-1.231, 4.629, 14.618], [1.153, 2.976, 14.62], [-1.324, 2.008, 14.619], [0.059, 1.122, 16.629], [-2.612, 2.97, 16.621], [-2.539, 5.609, 16.583]]}}, {"contact_face": "(111)", "contact_strains_percent": [5.0, -6.7], "area_angstrom2": 44.8, "formula": "C120Ga26Pt9", "electron_barrier_eV": 4.26, "hole_barrier_eV": 1.03, "interface_energy_J_per_m2": 4.1, "k_mesh": [6, 4, 1], "largest_force_eV_per_angstrom": 0.285, "relaxation_settled": true, "thickest_mixed_layer_angstrom": 0.0, "contact_atoms": 35, "contact_atoms_over_3.6_angstrom_from_the_semiconductors": 21, "structure_from_the_learned_potential": {"lattice_angstrom": [[2.518, 3.561, 0.0], [-7.553, 7.121, 0.0], [-0.231, 0.57, 28.818]], "species": ["Pt", "Pt", "Pt", "Ga", "Ga", "Ga", "Ga", "Ga", "Ga", "Ga", "C", "C", "C", "C", "C", "C", "C", "C", "C", "C", "C", "C", "C", "C", "C", "C", "C", "C", "C", "C", "C", "C", "C", "C", "C", "C", "C", "C", "C", "C", "C", "C", "C", "C", "C", "C", "C", "C", "C", "C", "C", "C", "C", "C", "C", "C", "C", "C", "C", "C", "C", "C", "C", "C", "C", "C", "C", "C", "C", "C", "C", "C", "C", "C", "C", "C", "C", "C", "C", "C", "C", "C", "C", "C", "C", "C", "C", "C", "C", "C", "C", "C", "C", "C", "C", "C", "C", "C", "C", "C", "C", "C", "C", "C", "C", "C", "C", "C", "C", "C", "C", "C", "C", "C", "C", "C", "C", "C", "C", "C", "C", "C", "C", "C", "C", "C", "C", "C", "C", "C", "Ga", "Ga", "Ga", "Ga", "Ga", "Ga", "Ga", "Pt", "Pt", "Pt", "Ga", "Ga", "Ga", "Ga", "Ga", "Ga", "Pt", "Pt", "Pt", "Ga", "Ga", "Ga", "Ga", "Ga", "Ga"], "cartesian_positions_angstrom": [[-4.165, 4.098, -10.88], [-5.792, 7.5, -10.816], [0.044, 3.923, -10.554], [-2.019, 5.266, -10.454], [-0.301, 1.54, -10.377], [-3.731, 8.74, -10.162], [-2.001, 7.613, -8.374], [-5.402, 7.659, -8.332], [-1.33, 3.829, -8.31], [1.371, 3.825, -8.272], [-2.507, 6.199, -6.962], [-3.796, 5.379, -6.966], [-2.48, 2.622, -6.943], [-1.238, 5.358, -6.941], [-5.058, 6.23, -6.936], [-3.796, 8.966, -6.921], [-1.236, 1.778, -6.896], [0.022, 2.616, -6.9], [-5.054, 9.781, -6.907], [-6.274, 8.897, -6.896], [-3.772, 4.456, -5.694], [-2.504, 3.573, -5.698], [-3.78, 8.001, -5.697], [-2.513, 7.126, -5.697], [-1.239, 4.45, -5.67], [0.016, 3.558, -5.66], [-5.036, 7.124, -5.658], [0.009, 0.01, -5.646], [-6.287, 7.999, -5.647], [1.272, 4.441, -5.642], [-1.248, 5.342, -4.412], [-3.765, 5.341, -4.413], [-2.507, 6.234, -4.417], [-3.766, 8.901, -4.411], [-5.024, 6.228, -4.405], [-2.513, 2.678, -4.412], [0.009, 2.666, -4.4], [-5.021, 9.79, -4.399], [-1.255, 1.783, -4.397], [1.273, 1.779, -4.394], [-5.036, 7.121, -3.147], [-3.777, 8.011, -3.147], [-2.518, 3.561, -3.147], [-1.259, 4.451, -3.147], [-2.518, 7.121, -3.147], [-3.777, 4.451, -3.147], [-5.036, 10.682, -3.147], [-6.294, 8.011, -3.147], [0.0, 3.561, -3.147], [1.259, 4.451, -3.147], [-3.777, 8.902, -1.888], [-5.036, 6.231, -1.888], [-1.259, 5.341, -1.888], [-2.518, 2.67, -1.888], [-3.777, 5.341, -1.888], [-2.518, 6.231, -1.888], [1.259, 1.78, -1.888], [-5.036, 9.792, -1.888], [-1.259, 1.78, -1.888], [0.0, 2.67, -1.888], [-5.036, 7.121, -0.629], [-3.777, 8.011, -0.629], [-2.518, 3.561, -0.629], [-1.259, 4.451, -0.629], [-2.518, 7.121, -0.629], [-3.777, 4.451, -0.629], [-7.553, 7.121, -0.629], [-6.294, 8.011, -0.629], [0.0, 3.561, -0.629], [1.259, 4.451, -0.629], [-3.777, 8.902, 0.629], [-5.036, 6.231, 0.629], [-1.259, 5.341, 0.629], [-2.518, 2.67, 0.629], [-3.777, 5.341, 0.629], [-2.518, 6.231, 0.629], [1.259, 1.78, 0.629], [-5.036, 9.792, 0.629], [-1.259, 1.78, 0.629], [0.0, 2.67, 0.629], [-5.036, 7.121, 1.888], [-3.777, 8.011, 1.888], [-2.518, 3.561, 1.888], [-1.259, 4.451, 1.888], [-2.518, 7.121, 1.888], [-3.777, 4.451, 1.888], [-5.036, 10.682, 1.888], [-6.294, 8.011, 1.888], [0.0, 3.561, 1.888], [1.259, 4.451, 1.888], [-3.777, 8.902, 3.147], [-5.036, 6.231, 3.147], [-1.259, 5.341, 3.147], [-2.518, 2.67, 3.147], [-3.777, 5.341, 3.147], [-2.518, 6.231, 3.147], [-6.294, 8.902, 3.147], [-5.036, 9.792, 3.147], [-1.259, 1.78, 3.147], [0.0, 2.67, 3.147], [-3.776, 8.009, 4.396], [-5.034, 7.12, 4.398], [-3.776, 4.441, 4.394], [-2.52, 7.116, 4.401], [-1.257, 4.445, 4.406], [-6.293, 8.012, 4.403], [0.003, 3.555, 4.419], [-2.517, 3.554, 4.416], [0.004, -0.004, 4.414], [1.262, 4.448, 4.411], [-5.024, 6.217, 5.638], [-2.524, 6.211, 5.65], [-1.272, 5.338, 5.665], [-3.775, 5.341, 5.652], [-3.763, 8.894, 5.659], [-5.018, 9.787, 5.67], [-2.53, 2.653, 5.693], [-1.266, 1.774, 5.69], [-0.003, 2.659, 5.692], [-6.283, 8.908, 5.689], [-3.793, 4.411, 6.888], [-2.5, 7.108, 6.904], [-3.756, 7.957, 6.902], [-5.015, 7.111, 6.905], [-1.286, 4.432, 6.93], [-2.54, 3.587, 6.954], [-6.259, 7.965, 6.92], [0.017, 0.024, 6.946], [-0.024, 3.59, 6.955], [1.26, 4.416, 6.954], [-4.925, 5.619, 8.278], [-5.06, 9.201, 8.294], [-1.527, 5.913, 8.337], [-0.837, 2.3, 8.36], [0.036, 4.578, 10.403], [-4.072, 4.586, 10.417], [-5.974, 8.084, 10.352], [-3.762, 9.257, 10.584], [-0.406, 2.23, 10.84], [-1.993, 5.796, 10.856], [1.856, 3.338, 11.881], [-4.041, 6.964, 11.82], [-2.355, 3.396, 11.996], [-6.158, 5.807, 13.38], [-1.966, 5.758, 13.519], [-0.289, 2.186, 13.466], [-4.059, 7.004, 14.325], [-2.35, 3.346, 14.505], [1.827, 3.36, 14.412], [-6.141, 8.098, 15.368], [-4.434, 4.616, 15.302], [-0.23, 4.515, 15.435], [-4.025, 7.039, 16.841], [-2.412, 3.338, 17.011], [1.828, 3.344, 16.944]]}, "structure_relaxed_in_r2scan": {"lattice_angstrom": [[2.518, 3.561, 0.0], [-7.553, 7.121, 0.0], [-0.247, 0.506, 28.907]], "species": ["Pt", "Pt", "Pt", "Ga", "Ga", "Ga", "Ga", "Ga", "Ga", "Ga", "C", "C", "C", "C", "C", "C", "C", "C", "C", "C", "C", "C", "C", "C", "C", "C", "C", "C", "C", "C", "C", "C", "C", "C", "C", "C", "C", "C", "C", "C", "C", "C", "C", "C", "C", "C", "C", "C", "C", "C", "C", "C", "C", "C", "C", "C", "C", "C", "C", "C", "C", "C", "C", "C", "C", "C", "C", "C", "C", "C", "C", "C", "C", "C", "C", "C", "C", "C", "C", "C", "C", "C", "C", "C", "C", "C", "C", "C", "C", "C", "C", "C", "C", "C", "C", "C", "C", "C", "C", "C", "C", "C", "C", "C", "C", "C", "C", "C", "C", "C", "C", "C", "C", "C", "C", "C", "C", "C", "C", "C", "C", "C", "C", "C", "C", "C", "C", "C", "C", "C", "Ga", "Ga", "Ga", "Ga", "Ga", "Ga", "Ga", "Pt", "Pt", "Pt", "Ga", "Ga", "Ga", "Ga", "Ga", "Ga", "Pt", "Pt", "Pt", "Ga", "Ga", "Ga", "Ga", "Ga", "Ga"], "cartesian_positions_angstrom": [[-4.102, 4.224, -10.893], [-5.777, 7.493, -10.832], [0.031, 3.902, -10.525], [-1.946, 5.388, -10.408], [-0.3, 1.512, -10.306], [-3.738, 8.747, -10.079], [-1.953, 7.622, -8.363], [-5.46, 7.64, -8.328], [-1.386, 3.847, -8.307], [1.325, 3.823, -8.241], [-2.502, 6.21, -6.963], [-3.79, 5.395, -6.957], [-2.477, 2.62, -6.934], [-1.242, 5.363, -6.936], [-5.055, 6.223, -6.915], [-3.796, 8.992, -6.886], [-1.235, 1.772, -6.877], [0.019, 2.61, -6.878], [-5.066, 9.773, -6.894], [-6.278, 8.897, -6.872], [-3.769, 4.459, -5.697], [-2.516, 3.567, -5.689], [-3.782, 8.004, -5.698], [-2.516, 7.131, -5.695], [-1.25, 4.443, -5.671], [0.008, 3.555, -5.646], [-5.04, 7.131, -5.657], [-0.002, 0.008, -5.636], [-6.299, 7.995, -5.64], [1.261, 4.437, -5.634], [-1.261, 5.349, -4.41], [-3.772, 5.345, -4.42], [-2.517, 6.237, -4.418], [-3.777, 8.906, -4.41], [-5.034, 6.225, -4.408], [-2.52, 2.67, -4.416], [-0.0, 2.666, -4.391], [-5.037, 9.781, -4.399], [-1.259, 1.789, -4.395], [1.254, 1.785, -4.391], [-5.036, 7.121, -3.147], [-3.777, 8.011, -3.147], [-2.518, 3.561, -3.147], [-1.259, 4.451, -3.147], [-2.518, 7.121, -3.147], [-3.777, 4.451, -3.147], [-5.036, 10.682, -3.147], [-6.294, 8.011, -3.147], [0.0, 3.561, -3.147], [1.259, 4.451, -3.147], [-3.777, 8.902, -1.888], [-5.036, 6.231, -1.888], [-1.259, 5.341, -1.888], [-2.518, 2.67, -1.888], [-3.777, 5.341, -1.888], [-2.518, 6.231, -1.888], [1.259, 1.78, -1.888], [-5.036, 9.792, -1.888], [-1.259, 1.78, -1.888], [0.0, 2.67, -1.888], [-5.036, 7.121, -0.629], [-3.777, 8.011, -0.629], [-2.518, 3.561, -0.629], [-1.259, 4.451, -0.629], [-2.518, 7.121, -0.629], [-3.777, 4.451, -0.629], [-7.553, 7.121, -0.629], [-6.294, 8.011, -0.629], [0.0, 3.561, -0.629], [1.259, 4.451, -0.629], [-3.777, 8.902, 0.629], [-5.036, 6.231, 0.629], [-1.259, 5.341, 0.629], [-2.518, 2.67, 0.629], [-3.777, 5.341, 0.629], [-2.518, 6.231, 0.629], [1.259, 1.78, 0.629], [-5.036, 9.792, 0.629], [-1.259, 1.78, 0.629], [0.0, 2.67, 0.629], [-5.036, 7.121, 1.888], [-3.777, 8.011, 1.888], [-2.518, 3.561, 1.888], [-1.259, 4.451, 1.888], [-2.518, 7.121, 1.888], [-3.777, 4.451, 1.888], [-5.036, 10.682, 1.888], [-6.294, 8.011, 1.888], [0.0, 3.561, 1.888], [1.259, 4.451, 1.888], [-3.777, 8.902, 3.147], [-5.036, 6.231, 3.147], [-1.259, 5.341, 3.147], [-2.518, 2.67, 3.147], [-3.777, 5.341, 3.147], [-2.518, 6.231, 3.147], [-6.294, 8.902, 3.147], [-5.036, 9.792, 3.147], [-1.259, 1.78, 3.147], [0.0, 2.67, 3.147], [-3.776, 8.006, 4.395], [-5.04, 7.128, 4.4], [-3.775, 4.442, 4.401], [-2.516, 7.124, 4.392], [-1.253, 4.444, 4.412], [-6.296, 8.016, 4.419], [0.003, 3.556, 4.422], [-2.515, 3.562, 4.416], [0.002, 0.005, 4.411], [1.257, 4.451, 4.414], [-5.033, 6.22, 5.636], [-2.516, 6.22, 5.65], [-1.258, 5.353, 5.667], [-3.778, 5.356, 5.652], [-3.768, 8.894, 5.662], [-5.026, 9.792, 5.67], [-2.522, 2.668, 5.692], [-1.262, 1.784, 5.697], [0.003, 2.672, 5.698], [-6.289, 8.918, 5.698], [-3.793, 4.422, 6.876], [-2.498, 7.128, 6.888], [-3.761, 7.955, 6.906], [-5.021, 7.116, 6.881], [-1.282, 4.448, 6.913], [-2.537, 3.624, 6.94], [-6.255, 7.968, 6.921], [0.024, 0.035, 6.944], [-0.028, 3.609, 6.959], [1.264, 4.421, 6.961], [-4.942, 5.646, 8.268], [-5.085, 9.217, 8.273], [-1.519, 5.929, 8.349], [-0.803, 2.295, 8.379], [0.014, 4.494, 10.289], [-4.027, 4.559, 10.341], [-6.021, 8.022, 10.254], [-3.778, 9.18, 10.546], [-0.441, 2.151, 10.901], [-1.971, 5.788, 10.887], [1.826, 3.263, 11.912], [-4.06, 6.939, 11.852], [-2.37, 3.404, 12.052], [-6.14, 5.789, 13.35], [-1.959, 5.753, 13.555], [-0.311, 2.132, 13.492], [-4.067, 7.011, 14.354], [-2.341, 3.346, 14.584], [1.825, 3.305, 14.474], [-6.153, 8.058, 15.462], [-4.445, 4.625, 15.373], [-0.215, 4.519, 15.55], [-3.966, 7.042, 16.878], [-2.374, 3.333, 17.098], [1.814, 3.29, 17.033]]}}, {"contact_face": "(100)", "contact_strains_percent": [3.9, -2.0], "area_angstrom2": 53.8, "formula": "C168Ga28Pt12", "electron_barrier_eV": 4.21, "hole_barrier_eV": 1.09, "interface_energy_J_per_m2": 4.14, "rough_electron_barriers_at_the_semiconductors_upper_and_lower_faces_from_the_field_in_its_middle_eV": [4.13, 4.29], "k_mesh": [6, 2, 1], "largest_force_eV_per_angstrom": 0.346, "relaxation_settled": true, "thickest_mixed_layer_angstrom": 0.0, "contact_atoms": 40, "contact_atoms_over_3.6_angstrom_from_the_semiconductors": 27, "structure_from_the_learned_potential": {"lattice_angstrom": [[2.518, 3.561, 0.0], [-10.071, 7.121, 0.0], [1.638, -1.2, 31.424]], "species": ["Ga", "Ga", "Ga", "Ga", "Ga", "Ga", "Pt", "Pt", "Pt", "Ga", "Ga", "Ga", "Ga", "Ga", "C", "C", "C", "C", "C", "C", "C", "C", "C", "C", "C", "C", "C", "C", "C", "C", "C", "C", "C", "C", "C", "C", "C", "C", "C", "C", "C", "C", "C", "C", "C", "C", "C", "C", "C", "C", "C", "C", "C", "C", "C", "C", "C", "C", "C", "C", "C", "C", "C", "C", "C", "C", "C", "C", "C", "C", "C", "C", "C", "C", "C", "C", "C", "C", "C", "C", "C", "C", "C", "C", "C", "C", "C", "C", "C", "C", "C", "C", "C", "C", "C", "C", "C", "C", "C", "C", "C", "C", "C", "C", "C", "C", "C", "C", "C", "C", "C", "C", "C", "C", "C", "C", "C", "C", "C", "C", "C", "C", "C", "C", "C", "C", "C", "C", "C", "C", "C", "C", "C", "C", "C", "C", "C", "C", "C", "C", "C", "C", "C", "C", "C", "C", "C", "C", "C", "C", "C", "C", "C", "C", "C", "C", "C", "C", "C", "C", "C", "C", "C", "C", "C", "C", "C", "C", "C", "C", "C", "C", "C", "C", "C", "C", "C", "C", "C", "C", "C", "C", "Ga", "Ga", "Ga", "Ga", "Ga", "Pt", "Pt", "Pt", "Ga", "Ga", "Ga", "Ga", "Ga", "Ga", "Pt", "Pt", "Pt", "Ga", "Ga", "Ga", "Ga", "Ga", "Ga", "Pt", "Pt", "Pt"], "cartesian_positions_angstrom": [[-7.295, 5.419, -11.568], [-0.898, 3.417, -11.478], [-4.011, 2.844, -11.512], [-7.963, 8.273, -11.588], [-4.383, 5.928, -11.629], [-0.644, 0.489, -11.186], [-6.075, 7.248, -10.353], [-2.732, 4.593, -10.3], [0.63, 2.251, -9.872], [-0.614, 0.456, -8.395], [-1.195, 3.802, -8.392], [-7.595, 7.778, -8.388], [-4.731, 7.684, -8.355], [-4.036, 3.861, -8.351], [-6.322, 5.399, -6.957], [-2.486, 6.173, -6.949], [-5.032, 6.2, -6.946], [-3.771, 5.366, -6.938], [-7.583, 6.245, -6.93], [-6.32, 8.964, -6.924], [-1.23, 5.324, -6.923], [-2.492, 2.605, -6.918], [-7.572, 9.796, -6.901], [-1.235, 1.776, -6.891], [1.266, 1.836, -6.869], [-0.001, 2.614, -6.867], [-3.786, 8.014, -5.699], [-2.517, 7.125, -5.696], [-6.3, 8.016, -5.685], [-5.042, 7.123, -5.687], [-3.768, 4.44, -5.683], [-2.506, 3.554, -5.678], [-7.557, 7.137, -5.662], [-1.245, 4.43, -5.66], [0.01, 3.564, -5.654], [-8.811, 8.005, -5.659], [0.005, 0.012, -5.646], [1.266, 4.435, -5.638], [-5.033, 6.231, -4.416], [-2.515, 6.232, -4.417], [-6.29, 5.341, -4.416], [-7.551, 6.229, -4.41], [-3.771, 5.34, -4.416], [-2.517, 2.665, -4.404], [-6.295, 8.902, -4.409], [0.005, 2.664, -4.394], [-1.259, 5.339, -4.41], [-7.551, 9.794, -4.398], [-1.257, 1.781, -4.396], [1.264, 1.782, -4.398], [-7.553, 7.121, -3.147], [-6.294, 8.011, -3.147], [-2.518, 7.121, -3.147], [-3.777, 4.451, -3.147], [-5.036, 7.121, -3.147], [-3.777, 8.011, -3.147], [-2.518, 3.561, -3.147], [-1.259, 4.451, -3.147], [-7.553, 10.682, -3.147], [-8.812, 8.011, -3.147], [0.0, 3.561, -3.147], [-1.259, 0.89, -3.147], [-6.294, 8.902, -1.888], [-7.553, 6.231, -1.888], [-3.777, 5.341, -1.888], [-2.518, 6.231, -1.888], [-6.294, 5.341, -1.888], [-5.036, 6.231, -1.888], [-1.259, 5.341, -1.888], [-2.518, 2.67, -1.888], [-8.812, 8.902, -1.888], [-7.553, 9.792, -1.888], [-1.259, 1.78, -1.888], [0.0, 2.67, -1.888], [-7.553, 7.121, -0.629], [-6.294, 8.011, -0.629], [-2.518, 7.121, -0.629], [-3.777, 4.451, -0.629], [-5.036, 7.121, -0.629], [-3.777, 8.011, -0.629], [-2.518, 3.561, -0.629], [-1.259, 4.451, -0.629], [-7.553, 10.682, -0.629], [-8.812, 8.011, -0.629], [0.0, 3.561, -0.629], [1.259, 4.451, -0.629], [-6.294, 8.902, 0.629], [-7.553, 6.231, 0.629], [-3.777, 5.341, 0.629], [-2.518, 6.231, 0.629], [-6.294, 5.341, 0.629], [-5.036, 6.231, 0.629], [-1.259, 5.341, 0.629], [-2.518, 2.67, 0.629], [-8.812, 8.902, 0.629], [-7.553, 9.792, 0.629], [-1.259, 1.78, 0.629], [0.0, 2.67, 0.629], [-7.553, 7.121, 1.888], [-6.294, 8.011, 1.888], [-2.518, 7.121, 1.888], [-3.777, 4.451, 1.888], [-5.036, 7.121, 1.888], [-3.777, 8.011, 1.888], [-2.518, 3.561, 1.888], [-1.259, 4.451, 1.888], [-7.553, 10.682, 1.888], [-8.812, 8.011, 1.888], [0.0, 3.561, 1.888], [1.259, 4.451, 1.888], [-6.294, 8.902, 3.147], [-7.553, 6.231, 3.147], [-3.777, 5.341, 3.147], [-2.518, 6.231, 3.147], [-6.294, 5.341, 3.147], [-5.036, 6.231, 3.147], [-1.259, 5.341, 3.147], [-2.518, 2.67, 3.147], [-8.812, 8.902, 3.147], [-7.553, 9.792, 3.147], [-1.259, 1.78, 3.147], [0.0, 2.67, 3.147], [-0.002, -0.006, 4.403], [0.002, 3.563, 4.397], [-8.814, 8.007, 4.397], [-2.507, 3.565, 4.404], [1.26, 4.452, 4.401], [-5.03, 7.126, 4.408], [-1.252, 4.459, 4.408], [-6.294, 8.01, 4.404], [-3.77, 4.45, 4.41], [-7.552, 7.119, 4.405], [-5.03, 3.56, 4.409], [-3.768, 8.014, 4.412], [0.003, 2.674, 5.65], [1.262, 1.779, 5.647], [-7.55, 9.79, 5.66], [-6.291, 8.896, 5.664], [-1.255, 1.781, 5.658], [-1.255, 5.344, 5.668], [-2.515, 2.672, 5.658], [-7.547, 6.225, 5.664], [-5.03, 6.233, 5.673], [-2.511, 6.234, 5.673], [-3.771, 5.345, 5.672], [-6.286, 5.338, 5.676], [0.012, 0.005, 6.91], [1.264, 4.442, 6.909], [-0.004, 3.563, 6.904], [-8.803, 8.021, 6.908], [-1.259, 4.453, 6.923], [-7.55, 7.12, 6.92], [-6.292, 8.014, 6.931], [-2.512, 3.559, 6.918], [-2.505, 7.124, 6.938], [-3.77, 8.012, 6.941], [-5.03, 7.126, 6.936], [-3.766, 4.457, 6.939], [0.002, 2.665, 8.15], [1.257, 1.808, 8.151], [-1.247, 1.79, 8.169], [-7.55, 9.786, 8.171], [-6.293, 8.922, 8.18], [-2.5, 2.66, 8.176], [-1.242, 5.345, 8.195], [-7.551, 6.238, 8.202], [-2.508, 6.224, 8.203], [-6.29, 5.354, 8.204], [-3.769, 5.342, 8.224], [-5.03, 6.235, 8.214], [1.261, 4.396, 9.377], [0.012, 0.062, 9.38], [0.023, 3.566, 9.405], [-8.828, 8.03, 9.405], [-7.576, 7.197, 9.434], [-1.225, 4.402, 9.436], [-2.478, 3.552, 9.443], [-6.314, 8.026, 9.445], [-5.034, 3.59, 9.457], [-3.77, 7.993, 9.46], [-3.744, 4.392, 9.475], [-5.053, 7.182, 9.47], [-2.806, 5.656, 10.873], [-5.971, 5.916, 10.877], [-6.325, 9.564, 10.876], [-2.482, 2.036, 10.913], [0.613, 2.244, 10.902], [-0.725, 0.537, 12.388], [-4.011, 2.723, 12.849], [-7.338, 5.334, 12.83], [0.586, 2.287, 13.7], [-5.692, 4.009, 14.17], [-9.227, 6.48, 13.961], [-2.786, 4.543, 14.075], [-2.174, 1.643, 14.111], [-6.072, 7.093, 14.036], [-4.474, 5.802, 15.62], [-0.891, 3.424, 15.48], [-7.952, 8.225, 15.39], [-5.834, 4.092, 16.993], [-2.203, 1.676, 16.941], [-9.137, 6.414, 16.774], [-6.275, 7.034, 17.003], [-2.617, 4.651, 16.961], [0.657, 2.281, 17.147], [-3.97, 2.94, 18.339], [-0.531, 0.463, 18.543], [-7.598, 5.282, 18.461]]}, "structure_relaxed_in_r2scan": {"lattice_angstrom": [[2.518, 3.561, 0.0], [-10.071, 7.121, 0.0], [1.695, -1.243, 31.295]], "species": ["Ga", "Ga", "Ga", "Ga", "Ga", "Ga", "Pt", "Pt", "Pt", "Ga", "Ga", "Ga", "Ga", "Ga", "C", "C", "C", "C", "C", "C", "C", "C", "C", "C", "C", "C", "C", "C", "C", "C", "C", "C", "C", "C", "C", "C", "C", "C", "C", "C", "C", "C", "C", "C", "C", "C", "C", "C", "C", "C", "C", "C", "C", "C", "C", "C", "C", "C", "C", "C", "C", "C", "C", "C", "C", "C", "C", "C", "C", "C", "C", "C", "C", "C", "C", "C", "C", "C", "C", "C", "C", "C", "C", "C", "C", "C", "C", "C", "C", "C", "C", "C", "C", "C", "C", "C", "C", "C", "C", "C", "C", "C", "C", "C", "C", "C", "C", "C", "C", "C", "C", "C", "C", "C", "C", "C", "C", "C", "C", "C", "C", "C", "C", "C", "C", "C", "C", "C", "C", "C", "C", "C", "C", "C", "C", "C", "C", "C", "C", "C", "C", "C", "C", "C", "C", "C", "C", "C", "C", "C", "C", "C", "C", "C", "C", "C", "C", "C", "C", "C", "C", "C", "C", "C", "C", "C", "C", "C", "C", "C", "C", "C", "C", "C", "C", "C", "C", "C", "C", "C", "C", "C", "Ga", "Ga", "Ga", "Ga", "Ga", "Pt", "Pt", "Pt", "Ga", "Ga", "Ga", "Ga", "Ga", "Ga", "Pt", "Pt", "Pt", "Ga", "Ga", "Ga", "Ga", "Ga", "Ga", "Pt", "Pt", "Pt"], "cartesian_positions_angstrom": [[-7.288, 5.4, -11.463], [-0.921, 3.375, -11.408], [-4.079, 2.818, -11.417], [-7.97, 8.248, -11.535], [-4.405, 5.902, -11.563], [-0.661, 0.458, -11.202], [-6.071, 7.238, -10.309], [-2.776, 4.54, -10.264], [0.629, 2.21, -9.829], [-0.64, 0.435, -8.379], [-1.238, 3.808, -8.363], [-7.61, 7.762, -8.36], [-4.692, 7.69, -8.344], [-4.154, 3.893, -8.345], [-6.318, 5.403, -6.945], [-2.492, 6.175, -6.946], [-5.032, 6.203, -6.934], [-3.778, 5.37, -6.936], [-7.578, 6.243, -6.916], [-6.318, 8.973, -6.908], [-1.234, 5.331, -6.918], [-2.492, 2.598, -6.915], [-7.57, 9.801, -6.887], [-1.24, 1.77, -6.887], [1.267, 1.833, -6.864], [-0.003, 2.613, -6.868], [-3.784, 8.01, -5.693], [-2.514, 7.123, -5.693], [-6.298, 8.018, -5.682], [-5.043, 7.129, -5.68], [-3.77, 4.441, -5.682], [-2.508, 3.557, -5.683], [-7.555, 7.142, -5.66], [-1.247, 4.432, -5.661], [0.007, 3.56, -5.653], [-8.811, 8.008, -5.649], [0.004, 0.016, -5.638], [1.264, 4.432, -5.64], [-5.032, 6.227, -4.413], [-2.518, 6.228, -4.414], [-6.289, 5.345, -4.415], [-7.55, 6.229, -4.41], [-3.772, 5.342, -4.415], [-2.516, 2.667, -4.408], [-6.291, 8.907, -4.406], [0.0, 2.66, -4.392], [-1.256, 5.345, -4.408], [-7.547, 9.789, -4.395], [-1.262, 1.781, -4.396], [1.262, 1.789, -4.394], [-7.553, 7.121, -3.147], [-6.294, 8.011, -3.147], [-2.518, 7.121, -3.147], [-3.777, 4.451, -3.147], [-5.036, 7.121, -3.147], [-3.777, 8.011, -3.147], [-2.518, 3.561, -3.147], [-1.259, 4.451, -3.147], [-7.553, 10.682, -3.147], [-8.812, 8.011, -3.147], [0.0, 3.561, -3.147], [-1.259, 0.89, -3.147], [-6.294, 8.902, -1.888], [-7.553, 6.231, -1.888], [-3.777, 5.341, -1.888], [-2.518, 6.231, -1.888], [-6.294, 5.341, -1.888], [-5.036, 6.231, -1.888], [-1.259, 5.341, -1.888], [-2.518, 2.67, -1.888], [-8.812, 8.902, -1.888], [-7.553, 9.792, -1.888], [-1.259, 1.78, -1.888], [0.0, 2.67, -1.888], [-7.553, 7.121, -0.629], [-6.294, 8.011, -0.629], [-2.518, 7.121, -0.629], [-3.777, 4.451, -0.629], [-5.036, 7.121, -0.629], [-3.777, 8.011, -0.629], [-2.518, 3.561, -0.629], [-1.259, 4.451, -0.629], [-7.553, 10.682, -0.629], [-8.812, 8.011, -0.629], [0.0, 3.561, -0.629], [1.259, 4.451, -0.629], [-6.294, 8.902, 0.629], [-7.553, 6.231, 0.629], [-3.777, 5.341, 0.629], [-2.518, 6.231, 0.629], [-6.294, 5.341, 0.629], [-5.036, 6.231, 0.629], [-1.259, 5.341, 0.629], [-2.518, 2.67, 0.629], [-8.812, 8.902, 0.629], [-7.553, 9.792, 0.629], [-1.259, 1.78, 0.629], [0.0, 2.67, 0.629], [-7.553, 7.121, 1.888], [-6.294, 8.011, 1.888], [-2.518, 7.121, 1.888], [-3.777, 4.451, 1.888], [-5.036, 7.121, 1.888], [-3.777, 8.011, 1.888], [-2.518, 3.561, 1.888], [-1.259, 4.451, 1.888], [-7.553, 10.682, 1.888], [-8.812, 8.011, 1.888], [0.0, 3.561, 1.888], [1.259, 4.451, 1.888], [-6.294, 8.902, 3.147], [-7.553, 6.231, 3.147], [-3.777, 5.341, 3.147], [-2.518, 6.231, 3.147], [-6.294, 5.341, 3.147], [-5.036, 6.231, 3.147], [-1.259, 5.341, 3.147], [-2.518, 2.67, 3.147], [-8.812, 8.902, 3.147], [-7.553, 9.792, 3.147], [-1.259, 1.78, 3.147], [0.0, 2.67, 3.147], [0.002, -0.003, 4.403], [0.003, 3.561, 4.403], [-8.808, 8.006, 4.4], [-2.515, 3.558, 4.411], [1.262, 4.451, 4.404], [-5.038, 7.121, 4.413], [-1.258, 4.45, 4.405], [-6.298, 8.009, 4.406], [-3.772, 4.451, 4.411], [-7.55, 7.112, 4.41], [-5.03, 3.562, 4.408], [-3.774, 8.006, 4.407], [0.004, 2.668, 5.655], [1.261, 1.778, 5.653], [-7.552, 9.786, 5.658], [-6.292, 8.899, 5.664], [-1.256, 1.783, 5.66], [-1.26, 5.337, 5.67], [-2.519, 2.663, 5.666], [-7.548, 6.222, 5.673], [-5.03, 6.225, 5.675], [-2.515, 6.226, 5.665], [-3.773, 5.339, 5.679], [-6.288, 5.338, 5.67], [0.006, 0.002, 6.909], [1.264, 4.442, 6.909], [0.003, 3.559, 6.91], [-8.807, 8.01, 6.91], [-1.257, 4.438, 6.924], [-7.55, 7.126, 6.926], [-6.289, 8.008, 6.929], [-2.518, 3.557, 6.927], [-2.518, 7.111, 6.937], [-3.773, 8.01, 6.941], [-5.028, 7.121, 6.939], [-3.781, 4.44, 6.942], [0.007, 2.647, 8.15], [1.263, 1.795, 8.156], [-1.25, 1.778, 8.175], [-7.552, 9.785, 8.17], [-6.299, 8.914, 8.185], [-2.508, 2.646, 8.179], [-1.247, 5.327, 8.203], [-7.56, 6.232, 8.201], [-2.508, 6.212, 8.209], [-6.298, 5.35, 8.208], [-3.767, 5.332, 8.222], [-5.033, 6.22, 8.213], [1.258, 4.385, 9.382], [0.011, 0.048, 9.386], [0.022, 3.543, 9.402], [-8.826, 8.017, 9.402], [-7.575, 7.19, 9.431], [-1.227, 4.372, 9.433], [-2.487, 3.543, 9.439], [-6.314, 8.011, 9.44], [-5.035, 3.579, 9.461], [-3.77, 7.975, 9.457], [-3.749, 4.38, 9.472], [-5.054, 7.168, 9.465], [-2.88, 5.656, 10.872], [-5.934, 5.895, 10.864], [-6.345, 9.544, 10.875], [-2.485, 2.026, 10.886], [0.626, 2.231, 10.897], [-0.684, 0.501, 12.354], [-4.029, 2.642, 12.819], [-7.326, 5.353, 12.8], [0.606, 2.257, 13.721], [-5.686, 3.986, 14.076], [-9.216, 6.463, 13.947], [-2.81, 4.479, 13.979], [-2.155, 1.601, 14.053], [-6.028, 7.079, 13.947], [-4.447, 5.778, 15.526], [-0.916, 3.417, 15.439], [-7.896, 8.182, 15.364], [-5.755, 4.032, 16.882], [-2.201, 1.641, 16.878], [-9.087, 6.368, 16.765], [-6.226, 6.966, 16.937], [-2.644, 4.617, 16.925], [0.644, 2.23, 17.068], [-3.951, 2.875, 18.282], [-0.552, 0.414, 18.47], [-7.509, 5.183, 18.375]]}}], "notes_on_the_results": {"notes": ["the search could add or remove atoms at the chemical potentials given, as if from a reservoir, and the interface energy includes what that gained; had the two crystals been their only source, with pure elements left over, the same cells would give 4.41 J/m², or less if those elements reacted in turn"]}, "run_times": ["structure search with the learned potential PET-MAD, 3 runs (93 to 208 atoms): 524 to 904 s each on 16 vCPUs (AMD EPYC, Intel Xeon).", "r²SCAN relaxation in our DFT code, 3 runs (93 to 208 atoms): 84 to 639 s each on 16 vCPUs (Intel Xeon).", "r²SCAN single point in our DFT code (93 atoms): 118 s on 16 vCPUs (Intel Xeon).", "r²SCAN single point in our DFT code, 2 runs (155 to 208 atoms): 102 to 190 s each on 16 vCPUs (Intel Xeon)."]}